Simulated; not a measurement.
{"formula": "TlPb4Sb3O13", "space_group": "R3m", "property": "refractive index and optical absorption", "method": {"name": "r²SCAN by independent particles, moved to HSE06's gap, without excitons, local fields, phonons or spin–orbit coupling", "program": "dft", "known_error": "In our tests on 54 crystals with direct gaps over 1.2 eV, it missed the refractive index measured below the gap by 3% on average, while Abbe numbers were about a quarter too high, and absorption near the edge was often only half the measured."}, "notes": ["If p, d or f levels of Tl, Pb and Sb form a band edge, spin–orbit coupling mixes them, which can brighten a weak or forbidden transition, though not one that parity forbids, and can shrink the spread between polarisations.", "The onsets share the error of HSE06's gap. In our tests on 31 oxides and halides of Zn, Cd, Ga, In, Ge, Sn or Sb, HSE06's gap was nearly always narrower than the measured one, by 0.55 eV on average.", "The remaining notes are on the crystal's structure and ground state.", "The gap in r²SCAN is typically 20 to 30% too narrow, by our tests.", "With spin–orbit coupling a gap in r²SCAN is usually too narrow, so it needn't be nearer the real one than the gap without."], "caution": "Some of these results are doubtful; see the notes after them.", "values": {"refractive_index_at_long_wavelengths": 2.23, "electronic_permittivity": 4.95, "refractive_index_at_589_nm": 2.32, "refractive_index_at_589_nm_by_polarisation": {"across c": 2.33, "along c": 2.32}, "birefringence_at_long_wavelengths": 0.005, "birefringence_at_589_nm": 0.01, "abbe_number": null, "onset_of_direct_absorption_at_1_per_μm_eV": 2.94, "onset_above_band_gap_eV": 0.62, "onset_of_direct_absorption_at_10_per_μm_eV": 3.79, "direct_absorption_at_589_nm_per_μm": 0, "efficiency_of_an_ideal_solar_cell_0.5_μm_thick_by_direct_absorption_percent": 6.9}, "structure": {"cell": {"a": 7.558, "c": 18.533}, "sites": [["Tl", "3a", 0, 0, -0.0001], ["Pb", "3a", 0, 0, 0.4975], ["Pb", "9b", 0.1677, 0.8323, 0.3343], ["Sb", "9b", 0.1663, 0.8337, 0.8337], ["O", "3a", 0, 0, 0.6197], ["O", "9b", 0.1311, 0.8689, 0.1819], ["O", "9b", 0.147, 0.853, 0.9381], ["O", "9b", 0.1839, 0.8161, 0.7283], ["O", "9b", 0.203, 0.797, 0.4858]], "relaxed_in": "r²SCAN", "starting_structure": "a guess, made by putting other elements into another crystal's structure, and relaxing or resizing it with learned potentials"}, "ground_state": {"method": "r²SCAN", "program": "dft", "energy_above_hull_meV_per_atom": 0, "magnetic_order": "none"}, "notes_on_the_results": {"notes": ["Every transition is moved up by 0.71 eV, which makes the least direct gap 2.45 eV, as in HSE06. The band gap in HSE06 is 2.32 eV, and without phonons nothing is absorbed between the two.", "The transition across r²SCAN's least direct gap, at Γ, is weak: its Kane energy 2|p|²/m is 0.32 eV, as a mean over polarisations (0.47 across c and 0.00 along c). That is summed over the 2 transitions within about 0.03 eV of the lowest. The first transition at that point whose mean Kane energy is 1 eV or more lies 0.67 eV higher.", "Direct absorption that is under 1 per μm, but can still matter in a thick piece, begins at the least direct gap of 2.45 eV.", "Some polarisation reaches 1 per μm at 2.74 eV, and at 3.11 eV all of them do, a spread of 0.37 eV. By axis, it is first reached at 2.74 eV across c and 3.11 eV along c.", "Up to 9 eV, the mean ε₂, smoothed by 0.1 eV, has a peak of 6.1 at 6.4 eV.", "The mean index rises by 0.0955 from 656 to 486 nm, for an Abbe number of 13.9, which doesn't count, since the crystal absorbs at or near those wavelengths.", "Sunlight (AM1.5G) offers 8.7 mA/cm² above the band gap of 2.32 eV, of which a film 500 nm thick on a mirror, with no reflection at its front, absorbs 3.8 by direct transitions. With only the radiative loss of a perfect absorber with that gap, a film's efficiency would be 6.9%.", "Spin–orbit coupling, which is left out, narrows the least direct gap by 0.11 eV, and may move the onsets by as much."]}, "run_times": {"this_property": ["HSE06 single point with band energies (21 atoms, 3×3×3 k-mesh, bands at 4 k-points): 68 s on 16 vCPUs (Intel Xeon).", "r²SCAN single point with independent-particle optics (21 atoms, 4×4×4 k-mesh, 161 bands, k·p interpolation between the k-points): 83 s on 4 vCPUs (Intel Xeon).", "r²SCAN single point with independent-particle optics (21 atoms, 4×4×4 k-mesh, 1 k-point for the optics, 31 empty bands): 38 s on 4 vCPUs (Intel Xeon).", "Together these used 26 vCPU-minutes."]}}